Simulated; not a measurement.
{"formula": "CeAgSb2", "space_group": "P4/nmm", "property": "electric field gradients and quadrupole couplings", "method": {"name": "r²SCAN+rVV10", "program": "dft", "known_error": "In our tests on 74 crystals, none a known magnet or with a U, 83 quadrupole couplings lay typically 10% from the measured ones, but small ones can be far off, and in four salts with nearly degenerate d orbitals Fe's Mössbauer splittings were mostly 1.6 to 3 times too large."}, "notes": ["The gradients are for atoms at rest. Vzz is the tensor's principal value of largest size. A coupling is the size of eQVzz/h, for the isotope's tabulated quadrupole moment Q (Stone, IAEA, INDC(NDS)-0833, 2021). A site's number counts its element's sites in the structure's order.", "Spin–orbit coupling is left out, which can move the gradients at and beside Ce and Sb. In our tests it moved some heavy elements' by next to nothing, and Bi's in Bi₂Se₃ by over half.", "The gradients are those of the magnetic state, whose order, uneven filling of the orbitals or slight distortion can give a site a gradient or an asymmetry that the structure's symmetry forbids. Where it makes a site's atoms differ, the largest is given. An NQR line leaves out the hyperfine field of that order, which would split it.", "The remaining notes are on the crystal's structure and ground state.", "r²SCAN leaves the 4f electron of trivalent Ce at the Fermi level, which can make an insulator a metal. A partly filled 4f shell has several states in r²SCAN, and a calculation can end in one that is up to 0.1 eV per atom above the lowest.", "r²SCAN+rVV10 can give a metal moments that are too large, or that the real one lacks, and can choose the wrong order."], "caution": "Some of these results are doubtful; see the notes after them.", "values": {"sites": {"Ce": {"Vzz_1e21_V_per_m2": null}, "Ag": {"Vzz_1e21_V_per_m2": -0.89, "asymmetry": 0.05}, "Sb1": {"Vzz_1e21_V_per_m2": -41.0, "asymmetry": 0.01, "Vzz_axis": "along c", "isotope": "121Sb", "quadrupole_coupling_size_MHz": 538, "highest_NQR_line_MHz": 161}, "Sb2": {"Vzz_1e21_V_per_m2": 14.8, "asymmetry": 0.02, "Vzz_axis": "along c", "isotope": "121Sb", "quadrupole_coupling_size_MHz": 194, "highest_NQR_line_MHz": 58.2}}}, "structure": {"origin_choice": 2, "cell": {"a": 4.359, "c": 10.762}, "sites": [["Ce", "2c", 0.25, 0.25, 0.2634], ["Ag", "2a", 0.75, 0.25, 0], ["Sb", "2b", 0.75, 0.25, 0.5], ["Sb", "2c", 0.25, 0.25, 0.8263]], "relaxed_in": "r²SCAN+rVV10", "starting_structure": "a measured one from the Crystallography Open Database"}, "ground_state": {"method": "r²SCAN+rVV10", "program": "dft", "energy_above_hull_meV_per_atom": 0, "magnetic_order": "antiferromagnetic", "kind_of_order_is_decided_in_this_method": false}, "notes_on_the_results": {"notes": ["In 10²¹ V/m², Vzz comes out as +3.31 (asymmetry 0.28) at Ce. That isn't given as a value, since the f shell may be partly filled, and this calculation can't be relied on for which of its orbitals are filled.", "By Löwdin's projections, Sb1's p orbital along the axis of Vzz holds 1.38 electrons, and the two across it 0.99 each on average; Sb2's p orbital along the axis of Vzz holds 1.27 electrons, and the two across it 1.31 each on average. These counts move charge from anions to cations, so they compare only between sites with like neighbours, and to about 0.03 electron. In our tests such counts followed large changes of a gradient, but not always those of about 10%.", "At Ag, a coarser mesh of k-points may change the gradient by up to a quarter, or by 0.04 × 10²¹ V/m² where it is small.", "The remaining notes are on the crystal's structure and ground state.", "The magnetic order is undecided, since the states that were compared may fill their orbitals differently."]}, "run_times": {"this_property": ["r²SCAN+rVV10 single point with electric field gradients, 2 runs (16 atoms, spin-polarised): 2.1 min (216 k-points) and 4.5 min (486 k-points) on 16 vCPUs (AMD EPYC).", "r²SCAN+rVV10 single point (16 atoms, 216 k-points, spin-polarised): 2.4 min on 16 vCPUs (AMD EPYC).", "Together these used 2.4 vCPU-hours."]}}